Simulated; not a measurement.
{"formula": "LaMoO5", "space_group": "P2_1/c", "property": "effective masses", "method": {"name": "r²SCAN without spin–orbit coupling or phonons, as the bare bands' conductivity masses, averaged over each edge's carriers at 300 K", "program": "The DFT code and BoltzTraP2 26.3.1"}, "notes": ["A carrier's mass is the harmonic mean over directions.", "The distance to the next band is the least at one k-point, among the states within 0.1 eV of the edge.", "Values are capped at 50 mₑ. A heavier mass is only rough, and the interpolation's noise can make it far too light.", "Coordinates of k are in the reciprocal axes of the conventional cell.", "The remaining notes are on the crystal's structure and ground state.", "The gap in r²SCAN is typically 20 to 30% too narrow, by our tests."], "caution": "Some of these results are doubtful; see the notes after them.", "values": {"electron_mass_mₑ": 3.2, "electron_masses_by_direction_mₑ": {"at 25° from the normal to the ab plane": 2.2, "at 25° from a": 2.5, "along b": 14}, "electron_density_of_states_mass_mₑ": 4.6, "effective_density_of_conduction_states_at_300_K_per_cm3": 2.5e+20, "conduction_bottom_at": "zone-boundary point k = (0, 0, 0.5)", "distance_to_the_next_conduction_band_eV": 0.0, "hole_mass_mₑ": 24, "hole_masses_by_direction_mₑ": {"at 19° from the normal to the ab plane": 8.2, "at 19° from a": "over 50", "along b": "over 50"}, "hole_density_of_states_mass_mₑ": 23, "effective_density_of_valence_states_at_300_K_per_cm3": 2.7e+21, "valence_top_at": "Γ", "distance_to_the_next_valence_band_eV": 0.0}, "structure": {"cell": {"a": 5.417, "b": 13.11, "c": 7.163, "beta": 115.57}, "sites": [["La", "4e", 0.1591, 0.0686, 0.2844], ["Mo", "4e", 0.4157, 0.1329, 0.8544], ["O", "4e", 0.0466, 0.5516, 0.9859], ["O", "4e", 0.2142, 0.0564, 0.9497], ["O", "4e", 0.2844, 0.6601, 0.4278], ["O", "4e", 0.2613, 0.2495, 0.2577], ["O", "4e", 0.4842, 0.5749, 0.8299]], "relaxed_in": "r²SCAN", "starting_structure": "a calculated one from the Alexandria database"}, "ground_state": {"method": "r²SCAN", "program": "dft", "energy_above_hull_meV_per_atom": 59, "magnetic_order": "none"}, "notes_on_the_results": {"notes": ["Two bands meet at the conduction bottom.", "Holes, whose edge lies at Γ: 8.22 mₑ at 19° from the normal to the ab plane, 240 at 19° from a and 740 along b, with a harmonic mean of 23.6. Their density-of-states mass, with all bands and valleys, is 22.6 mₑ. At the edge's own wavevector, the next band lies 0.01 eV lower. Among the states within 0.1 eV of the edge, that vertical distance falls to zero."], "on_the_method": {"known_error": "We have no test on bands as narrow as its electrons' and holes', whose masses depend strongly on the functional, and whose real carriers often hop as small polarons."}}, "run_times": {"this_property": ["r²SCAN single point with band energies, 5 runs (28 atoms, 24 k-points): from 8 s (bands at 9 k-points) to 43 s (bands at 320 k-points) on 16 vCPUs (AMD EPYC), summing to 2.0 min.", "r²SCAN single point with band energies (28 atoms, 24 k-points, bands at 1 k-point): 17 s on 4 vCPUs (AMD EPYC).", "BoltzTraP2, band interpolation and Boltzmann transport (28 atoms, 10 bands, 175 irreducible k-points): 5 s on 4 vCPUs (AMD EPYC).", "Together these used 34 vCPU-minutes."]}}